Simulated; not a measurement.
{"material": "amorphous B₃₉Si₃₆P₂₅ oxide", "family": "silicate glasses and oxynitrides", "design": {"base": "Si", "second": "P", "second_percent": 25, "third": "B", "third_percent": 39, "fourth": null, "fourth_percent": 0, "nitrogen": 0}, "nominal_atomic_percent": {"B": 13.31, "O": 65.87, "P": 8.53, "Si": 12.29}, "method": "One cell of this glass, which learned potentials quenched from the melt and DFT then relaxed. One cell's values scatter about the glass's. Springs kept the hot anions from pairing. So fast a quench leaves more disorder than a real glass has, and the composition may really crystallise or unmix. VASP then calculated the cells in r²SCAN+rVV10 at one k-point, without spin. A cell counts as relaxed if no force is over 0.15 eV/Å. A learned potential proposes how the ions follow a strain or a field, and directions in which it slides are pinned. That can leave one cell's modulus a fifth too high. The moduli are Voigt's averages, an upper bound. Neighbours are counted within 1.32 times the cation's usual distance to its three nearest anions, and their means are over the cations. The mean bond length averages each kind of bond's median. The formation energy is from the elements' crystals and molecules, whose runs had their own cutoff and k-meshes, with no correction. The electrons' responses are plain r²SCAN's. The spectrum is of independent electrons on a finer mesh, with the empty bands raised by HSE06's shift. Tauc's line is fitted where α is 30,000 to 200,000 per cm, and no gap is given where it ends well below the cells' lowest transitions. The index is at 633 nm, from ε∞ in a finite field, with that spectrum's dispersion.", "check_against_measurements": {"summary": "Against measurements on dense films and bulk glasses of oxides and oxynitrides, this method's mean error, and its root-mean-square error in a change, were: density 1% low and 5% (45 cases); Young's modulus 18% low and 21% (29 cases); index 1% high and 3% (34 cases); dielectric constant κ 3% low and 37% (76 cases); Tauc gap 13% low and 23% (31 cases, and 1 with no value). Over amorphous materials of all sorts, they were 1% high and 2% for 50 bond lengths, and 1% high and 13% for 53 coordination numbers. No formation energy or thermal conductivity was compared.", "properties": {"density": {"bar": "met", "least_change_taken_as_resolved": "12%"}, "Young's modulus": {"bar": "missed, with an error in a change of 21% (23% among films), against a bar of 11% and 64% for predicting no change", "least_change_taken_as_resolved": "26%"}, "refractive index": {"bar": "missed, with an error in a change of 4.1% among films, against a bar of 3.5% and 19% for predicting no change", "least_change_taken_as_resolved": "7%"}, "dielectric constant κ": {"bar": "missed, with an error in a change of 37% (45% among films), against a bar of 15% and 90% for predicting no change", "least_change_taken_as_resolved": "57%"}, "Tauc gap": {"bar": "missed, with an error in a change of 23%, against a bar of 9% and 39% for predicting no change", "least_change_taken_as_resolved": "26%"}, "mean bond length": {"bar": "missed, with an error in a change of 2.7% among films, against a bar of 2% and 22% for predicting no change", "least_change_taken_as_resolved": "4%"}, "mean coordination number": {"bar": "missed, with an error in a change of 13% (15% among films), against a bar of 10% and 69% for predicting no change", "least_change_taken_as_resolved": "17%"}}}, "atoms_in_the_cell": {"B": 14, "O": 65, "P": 8, "Si": 12}, "density_g_per_cm3": 2.2, "youngs_modulus_gpa": 41.178, "mean_coordination": 3.676, "mean_bond_length_angstrom": 1.51, "formation_energy_ev_per_atom": -2.567, "static_dielectric_constant": 4.122, "refractive_index": 1.487, "tauc_gap_ev": 7.711, "bulk_modulus_gpa": 25.549, "shear_modulus_gpa": 16.72, "electronic_dielectric_constant": 2.186, "hse06_gap_between_levels_at_gamma_ev": 6.761, "failures": [], "structure_from_the_learned_potential": {"cubic_cell_side_angstrom": 10.957, "positions_angstrom": {"B": [[4.361, 7.582, 4.309], [0.154, 10.184, 9.584], [6.393, 4.028, 5.569], [8.818, 6.785, 2.065], [1.18, 3.229, 10.095], [1.731, 5.319, 9.0], [6.506, 0.798, 8.549], [6.73, 10.918, 10.901], [1.087, 8.954, 3.729], [10.658, 1.63, 8.82], [9.104, 2.688, 1.491], [9.759, 8.977, 2.815], [0.108, 6.275, 7.5], [8.362, 2.26, 8.17]], "O": [[1.894, 4.404, 9.985], [1.781, 8.785, 4.904], [0.538, 9.979, 6.994], [7.582, 10.954, 0.978], [5.039, 0.747, 8.129], [3.639, 7.539, 2.967], [2.529, 8.49, 7.185], [6.936, 5.421, 10.832], [3.326, 6.934, 5.343], [10.229, 2.305, 2.038], [3.038, 2.064, 9.12], [2.12, 3.976, 4.957], [9.727, 5.734, 7.037], [5.035, 6.529, 8.206], [7.419, 5.514, 7.851], [10.821, 7.353, 8.4], [5.0, 3.58, 0.692], [3.834, 9.347, 1.177], [6.454, 2.746, 5.179], [9.357, 8.028, 1.939], [6.04, 4.757, 2.699], [7.121, 9.416, 5.677], [7.08, 1.966, 7.953], [5.521, 6.799, 4.253], [2.821, 10.857, 7.766], [6.574, 0.897, 9.997], [0.271, 2.855, 9.197], [2.537, 6.439, 8.969], [8.674, 8.56, 7.596], [7.085, 10.53, 8.087], [9.214, 10.857, 6.442], [5.481, 4.143, 9.125], [7.214, 4.966, 5.005], [9.236, 10.214, 2.845], [5.479, 4.403, 6.519], [9.224, 1.563, 8.908], [1.908, 2.224, 2.968], [4.49, 5.996, 10.746], [0.883, 6.813, 6.226], [5.899, 9.721, 10.851], [8.818, 3.441, 7.459], [9.992, 9.46, 9.741], [0.053, 1.451, 7.31], [9.181, 4.895, 9.458], [7.535, 1.145, 3.363], [5.49, 0.362, 4.812], [3.489, 4.217, 2.819], [5.167, 2.218, 2.945], [4.607, 8.905, 4.734], [10.747, 8.681, 3.719], [1.825, 9.261, 2.596], [0.326, 0.526, 9.549], [1.292, 2.595, 0.377], [3.73, 10.841, 10.157], [8.071, 3.068, 0.968], [7.939, 6.554, 3.073], [1.385, 9.42, 9.259], [1.01, 4.312, 2.569], [4.089, 8.424, 9.747], [0.234, 0.491, 4.934], [0.805, 5.2, 8.041], [6.626, 9.655, 3.124], [8.546, 7.331, 9.921], [9.142, 5.868, 1.089], [2.204, 7.431, 0.855]], "P": [[3.704, 0.823, 8.802], [2.172, 3.726, 3.53], [2.095, 7.626, 5.874], [2.815, 8.242, 1.897], [1.798, 9.709, 7.82], [4.399, 9.556, 10.714], [10.7, 0.369, 6.297], [8.838, 4.886, 7.926]], "Si": [[7.983, 9.867, 6.966], [7.731, 10.708, 2.56], [5.81, 5.135, 7.893], [0.819, 2.807, 1.861], [8.446, 5.866, 10.595], [5.499, 4.717, 10.641], [6.665, 5.82, 3.74], [5.943, 9.772, 4.618], [4.933, 3.67, 2.298], [4.002, 6.791, 9.446], [9.517, 8.138, 8.904], [6.159, 1.633, 4.083]]}}, "structure_relaxed_by_dft": {"cubic_cell_side_angstrom": 11.027, "positions_angstrom": {"B": [[4.441, 7.696, 4.388], [0.147, 10.295, 9.571], [6.456, 4.115, 5.494], [8.872, 6.748, 1.99], [0.811, 3.459, 10.229], [1.739, 5.407, 9.158], [6.592, 0.781, 8.637], [6.735, 0.047, 0.019], [1.109, 8.968, 3.745], [10.735, 1.697, 8.799], [8.798, 2.934, 2.318], [9.826, 8.982, 2.872], [0.191, 6.331, 7.515], [8.401, 2.308, 8.187]], "O": [[1.649, 4.558, 10.22], [1.832, 8.817, 4.91], [0.609, 10.117, 6.975], [7.507, 0.171, 1.109], [5.117, 0.635, 8.228], [3.734, 7.625, 3.04], [2.556, 8.597, 7.22], [7.166, 5.348, 10.825], [3.41, 7.012, 5.421], [9.978, 2.418, 2.528], [3.195, 2.063, 9.267], [2.796, 3.177, 4.659], [9.905, 5.719, 7.014], [5.141, 6.611, 8.271], [7.571, 5.638, 7.823], [10.904, 7.423, 8.383], [5.342, 3.49, 0.571], [3.854, 9.394, 1.209], [6.501, 2.786, 5.277], [9.538, 7.923, 2.09], [5.563, 4.995, 2.717], [7.121, 9.564, 5.762], [7.13, 1.949, 7.995], [5.649, 6.992, 4.338], [2.857, 10.968, 7.842], [6.646, 0.937, 10.084], [0.361, 2.899, 9.113], [2.659, 6.438, 9.127], [8.709, 8.582, 7.608], [7.224, 10.592, 8.225], [9.294, 10.883, 6.517], [5.675, 4.202, 9.063], [7.232, 4.964, 4.754], [9.223, 10.18, 2.767], [5.611, 4.612, 6.457], [9.298, 1.684, 8.95], [1.669, 1.939, 2.594], [4.695, 5.944, 10.794], [0.973, 6.869, 6.258], [5.932, 9.856, 11.002], [8.81, 3.498, 7.443], [10.059, 9.553, 9.701], [0.003, 1.485, 7.296], [9.349, 4.948, 9.412], [7.644, 1.094, 3.559], [5.491, 0.425, 4.853], [3.365, 3.741, 2.23], [5.358, 2.263, 2.94], [4.61, 9.03, 4.829], [10.821, 8.849, 3.809], [1.806, 9.167, 2.564], [0.313, 0.568, 9.534], [0.36, 3.003, 0.437], [3.744, 10.832, 10.218], [7.757, 3.516, 2.066], [7.773, 6.528, 2.75], [1.382, 9.516, 9.263], [1.025, 4.131, 2.913], [4.225, 8.424, 9.9], [0.132, 0.535, 4.927], [0.913, 5.303, 8.1], [6.62, 9.742, 3.2], [8.683, 7.377, 9.954], [9.342, 5.881, 1.004], [2.403, 7.357, 0.881]], "P": [[3.785, 0.804, 8.892], [2.328, 3.252, 3.291], [2.168, 7.706, 5.916], [2.904, 8.229, 1.928], [1.83, 9.829, 7.842], [4.448, 9.601, 10.828], [10.741, 0.385, 6.305], [8.955, 4.939, 7.894]], "Si": [[8.036, 9.93, 7.036], [7.742, 10.777, 2.646], [5.947, 5.258, 7.866], [0.428, 2.864, 2.003], [8.637, 5.892, 10.586], [5.718, 4.684, 10.611], [6.561, 5.897, 3.606], [5.942, 9.901, 4.698], [4.995, 3.612, 2.144], [4.135, 6.798, 9.557], [9.6, 8.204, 8.898], [6.232, 1.682, 4.165]]}}, "run_times": ["melt and quench on the learned potential PET-MAD-S 1.6 (with VASP's single points, to correct its pressure), 6 runs (99 to 103 atoms): 5,975 to 11,218 s each on 4 vCPUs (AMD EPYC, Intel Xeon).", "r²SCAN+rVV10 relaxation in VASP, 6 runs (99 to 103 atoms): 258 to 1,530 s each on 16 vCPUs (AMD EPYC, Intel Xeon).", "r²SCAN response to a field in VASP, 4 runs (99 to 102 atoms): 1,150 to 2,744 s each on 16 vCPUs (AMD EPYC).", "r²SCAN response to a field in VASP (again, by damped steps, as the Born charges had missed their sum rule), 4 runs (99 to 102 atoms): 1,808 to 2,232 s each on 16 vCPUs (AMD EPYC).", "r²SCAN+rVV10 force constants in VASP, 4 runs (99 to 102 atoms): 539 to 1,507 s each on 16 vCPUs (AMD EPYC).", "r²SCAN+rVV10 elastic constants in VASP, 6 runs (99 to 103 atoms): 846 to 1,314 s each on 16 vCPUs (AMD EPYC, Intel Xeon).", "HSE06 levels in VASP, 4 runs (99 to 102 atoms): 76 to 169 s each on 16 vCPUs (AMD EPYC, Intel Xeon).", "r²SCAN optical spectrum in VASP, 4 runs (99 to 102 atoms): 555 to 1,078 s each on 16 vCPUs (AMD EPYC)."]}